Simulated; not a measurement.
{"formula": "Mg2ZnSnF8", "space_group": "Cmmm", "property": "phonon spectrum", "method": {"name": "harmonic phonons by finite displacements in r²SCAN", "program": "Our DFT code for the forces and phonopy 4.13 for the interpolation, with our own scripts for the force constants and sums", "known_error": "In our tests of r²SCAN, 11 of 136 crystals with a measured structure had an imaginary mode, and in 7 crystals whose lowest mode was at 20i to 73i cm⁻¹, VASP's lay within 9 cm⁻¹ of it."}, "notes": ["The force constants are from frozen waves at 10 distinct wavevectors, on a superlattice that is at least 12 Å across.", "The LO–TO splitting is from Born charges and ε∞ found by perturbation theory in our DFT code with r²SCAN.", "The optical frequencies at Γ are without the shift of the longitudinal modes.", "The zone's boundary is listed only where a wave doubles the cell.", "The dispersion's lines are in the reciprocal axes of the conventional cell, and run from Γ up to the wave that doubles the primitive cell. A point with * is interpolated, which is least sure for the lowest branches, and can make a real mode imaginary. At ζ = 0 the longitudinal modes have their shift for that direction.", "A negative frequency is an imaginary one.", "Wavevectors q are in the reciprocal axes of the conventional cell.", "The values leave out spin–orbit coupling.", "The remaining notes are on the crystal's structure and ground state.", "The gap of a halide in r²SCAN is typically 25 to 35% too narrow, by our tests."], "caution": "Some of these results are doubtful; see the notes after them.", "structure": {"cell": {"a": 6.832, "b": 6.98, "c": 6.494}, "sites": [["Mg", "4k", 0, 0, 0.2362], ["Zn", "2b", 0.5, 0, 0], ["Sn", "2c", 0.5, 0, 0.5], ["F", "4i", 0, 0.1946, 0], ["F", "4j", 0, 0.1689, 0.5], ["F", "8o", 0.2877, 0, 0.216]], "relaxed_in": "r²SCAN", "starting_structure": "a calculated one from the Alexandria database"}, "values": {"has_imaginary_modes": true, "most_imaginary_frequency_cm-1": -84, "most_imaginary_at": "q = (1, 0, 1/2)", "highest_frequency_cm-1": 574, "optical_frequencies_at_gamma_cm-1": [45, 49, 56, 118, 118, 132, 146, 154, 159, 159, 162, 200, 201, 210, 213, 249, 258, 262, 265, 284, 286, 290, 319, 331, 335, 347, 351, 423, 429, 437, 450, 460, 491], "highest_longitudinal_frequency_at_gamma_cm-1": 574, "frequencies_at_zone_boundary_cm-1": {"q = (1, 0, 1/2)": [-84, 35, 80, 95, 95, 111, 119, 130, 133, 136, 146, 157, 174, 174, 181, 188, 206, 221, 222, 242, 246, 284, 293, 311, 325, 335, 343, 350, 352, 368, 412, 433, 445, 452, 454, 493], "q = (1/2, 1/2, 1/2)": [-51, 77, 85, 91, 96, 97, 111, 118, 138, 143, 155, 166, 167, 185, 207, 219, 219, 232, 234, 246, 280, 281, 284, 306, 314, 320, 329, 359, 369, 373, 384, 395, 453, 469, 490, 500], "q = (1, 0, 0)": [-46, 25, 55, 69, 79, 83, 87, 89, 132, 133, 147, 147, 190, 191, 198, 200, 206, 221, 237, 252, 256, 270, 275, 296, 301, 307, 321, 377, 384, 388, 422, 424, 439, 452, 457, 492], "q = (0, 0, 1/2)": [-38, 32, 45, 79, 85, 88, 94, 104, 129, 133, 153, 162, 179, 190, 201, 203, 213, 232, 238, 247, 264, 271, 283, 288, 329, 333, 334, 335, 337, 393, 432, 452, 454, 466, 481, 492], "q = (1/2, 1/2, 0)": [40, 66, 70, 96, 99, 104, 107, 117, 135, 146, 149, 154, 164, 175, 199, 203, 226, 228, 231, 255, 272, 275, 278, 293, 318, 336, 338, 359, 381, 388, 392, 397, 412, 452, 482, 550]}, "dispersion_cm-1": {"(ζ, 0, 0)": {"ζ = 0": [0, 0, 0, 45, 55, 56, 118, 118, 133, 146, 154, 159, 159, 162, 200, 210, 213, 241, 249, 258, 262, 265, 286, 290, 299, 319, 331, 335, 347, 352, 423, 429, 437, 460, 491, 574], "ζ = 1/2": [-47, 43, 66, 66, 95, 109, 115, 118, 121, 134, 137, 150, 157, 179, 181, 200, 202, 228, 245, 256, 258, 265, 271, 294, 317, 328, 334, 350, 362, 374, 397, 401, 449, 452, 491, 550], "ζ = 2/3*": [-48, 58, 60, 70, 86, 94, 106, 107, 125, 134, 141, 158, 162, 185, 191, 193, 200, 233, 236, 251, 255, 266, 268, 298, 314, 327, 330, 363, 369, 389, 393, 401, 442, 451, 490, 525], "ζ = 1": [-46, 25, 55, 69, 79, 83, 87, 89, 132, 133, 147, 147, 190, 191, 198, 200, 206, 221, 237, 252, 256, 270, 275, 296, 301, 307, 321, 377, 384, 388, 422, 424, 439, 452, 457, 492]}, "(0, ζ, 0)": {"ζ = 0": [0, 0, 0, 45, 49, 58, 118, 118, 133, 146, 154, 159, 159, 200, 201, 210, 213, 249, 253, 262, 265, 275, 284, 286, 290, 319, 331, 335, 351, 423, 429, 437, 450, 460, 491, 497], "ζ = 1/2": [-31, 29, 51, 68, 83, 94, 102, 130, 135, 143, 167, 169, 175, 191, 191, 207, 225, 237, 239, 253, 266, 271, 278, 294, 300, 325, 335, 370, 371, 385, 425, 426, 438, 451, 476, 490], "ζ = 1": [-46, 25, 55, 69, 79, 83, 87, 89, 132, 133, 147, 147, 190, 191, 198, 200, 206, 221, 237, 252, 256, 270, 275, 296, 301, 307, 321, 377, 384, 388, 422, 424, 439, 452, 457, 492]}, "(0, 0, ζ)": {"ζ = 0": [0, 0, 0, 45, 49, 56, 118, 128, 133, 146, 154, 159, 162, 200, 201, 210, 213, 225, 249, 258, 262, 265, 284, 286, 319, 322, 335, 347, 351, 419, 423, 437, 450, 460, 491, 492], "ζ = 1/4*": [20, 29, 50, 52, 59, 77, 110, 121, 127, 134, 152, 162, 171, 198, 200, 206, 220, 222, 227, 255, 265, 270, 284, 302, 319, 323, 335, 341, 344, 400, 434, 447, 451, 461, 485, 494], "ζ = 1/2": [-38, 32, 45, 79, 85, 88, 94, 104, 129, 133, 153, 162, 179, 190, 201, 203, 213, 232, 238, 247, 264, 271, 283, 288, 329, 333, 334, 335, 337, 393, 432, 452, 454, 466, 481, 492]}}, "density_of_states": {"bin_width_cm-1": 40, "percent_of_modes": [2, 6, 11, 11, 9, 11, 9, 9, 9, 6, 6, 5, 4, 1, 0], "percent_imaginary": 1.7}, "mean_frequency_cm-1": null, "zero_point_energy_meV_per_atom": null, "vibrational_entropy_J_per_K_mol_atoms": null, "isochoric_heat_capacity_J_per_K_mol_atoms": null}, "ground_state": {"method": "r²SCAN", "program": "our DFT code", "energy_above_hull_meV_per_atom": 103, "magnetic_order": "none"}, "notes_on_the_results": {"notes": ["There are imaginary modes at 8 of the 10 wavevectors that were calculated. The lowest calculated mode is 84i cm⁻¹ at q = (1, 0, 1/2). It has 80% of its kinetic energy on F and 11% on Sn, and moves the atoms mostly along b. F moves furthest. So the crystal would distort at 0 K, unless zero-point motion prevents it. Heat can make such a structure stable, which harmonic phonons can't show.", "The sums over the modes don't count as values, since they need every mode to be real. With every imaginary mode, which is 1.7% of all, taken as a real one of the same size, the sums over the zone give a mean frequency of 245 cm⁻¹, a zero-point energy of 45.5 meV per atom, and at 298 K an entropy of 27.3 and a heat capacity of 21.7 J/(K·mol of atoms)."]}, "run_times": {"this_property": ["Our DFT code, r²SCAN single point, 57 runs: from 16 s (12 atoms, 64 k-points) to 64 s (24 atoms, 32 k-points) on 4 vCPUs (Intel Xeon), summing to 40 min.", "Our DFT code, r²SCAN single point, 24 runs (48 atoms, 16 k-points): 9 to 23 s each on 16 vCPUs, summing to 4.7 min.", "Our DFT code, r²SCAN DFPT permittivity and Born charges with their ground state (12 atoms, 72 k-points, further k-points of its own for the field's response): 7 s on 16 vCPUs (AMD EPYC).", "phonopy, phonon spectrum and thermal properties from given force constants (12 atoms): 3 s on 4 vCPUs (AMD EPYC).", "phonopy, phonon density of states from given force constants (12 atoms): 2 s on 4 vCPUs (AMD EPYC).", "phonopy, phonon dispersion from given force constants (12 atoms): 2 s on 4 vCPUs (AMD EPYC).", "Together these used 3.9 vCPU-hours."]}}